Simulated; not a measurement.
{"formula": "ZrRuSi", "space_group": "P-62m", "property": "relaxed structure and formation energy", "method": {"name": "r²SCAN", "program": "dft", "known_error": "On alloys and other crystals with few anions or none in our tests, it missed measured formation enthalpies by 0.05 eV per atom and volumes by 1.5% on average."}, "notes": ["A learned potential took the relaxation's first steps, and DFT finished it. No distortion of lower symmetry was looked for, except any that an order of spins or orbitals brings, so the crystal may be unstable against one.", "The hull is built from a list of measured and predicted phases of these elements, in the same method. Most of those were relaxed by a learned potential and then loosely by DFT, which in a few left the potential's cell as it was.", "In our tests the cohesive energies of 22 transition metals missed by 0.4 eV per atom on average, and a compound carries its elements' errors in proportion.", "The states at the Fermi level are averaged over about 0.1 eV.", "A label such as Si1 counts that element's sites, in the structure's order.", "The formation energy is relative to ω-Zr (lower in r²SCAN than its usual form), hcp Ru and diamond Si.", "A real form can lie above another if it is made at high pressure or temperature. DFT can also misrank two forms, as r²SCAN puts rutile above anatase, and hcp Co above bcc."], "structure": {"cell": {"a": 6.676, "c": 3.701}, "sites": [["Zr", "3f", 0.4146, 0, 0], ["Ru", "3g", 0.7558, 0, 0.5], ["Si", "1a", 0, 0, 0], ["Si", "2d", "1/3", "2/3", 0.5]], "relaxed_in": "r²SCAN", "before_relaxation": {"source": "a measured one from the Crystallography Open Database", "space_group": "P-62m", "cell": {"a": 6.684, "c": 3.672}, "sites": [["Zr", "3f", 0.42, 0, 0], ["Ru", "3g", 0.752, 0, 0.5], ["Si", "1a", 0, 0, 0], ["Si", "2d", "1/3", "2/3", 0.5]]}}, "values": {"formation_energy_eV_per_atom": -0.989, "energy_above_hull_meV_per_atom": 10, "cohesive_energy_eV_per_atom": 6.54, "band_gap_eV": 0.0, "states_at_fermi_level_per_eV_per_atom": 0.43, "unenhanced_sommerfeld_coefficient_mJ_per_K2_per_mol_of_atoms": 1.0, "density_g_per_cm3": 7.69, "volume_Å3_per_atom": 15.87, "magnetic_order": "none", "dimensions_of_bonding": 3, "is_polar": false, "nearest_neighbours_Å": {"Ru–Si": 2.47, "Zr–Si": 2.73}, "neighbours": {"Zr": "5 Si (4 at 2.73 and 1 at 2.77 Å), 6 Ru (2 at 2.93 and 4 at 3.04 Å) and 4 Zr at 3.48 Å", "Ru": "4 Si (2 at 2.47 and 2 at 2.57 Å), 2 Ru at 2.82 Å and 6 Zr (2 at 2.93 and 4 at 3.04 Å)", "Si1": "6 Ru at 2.47 Å and 3 Zr at 2.77 Å", "Si2": "3 Ru at 2.57 Å and 6 Zr at 2.73 Å"}, "shortest_distances_of_other_pairs_Å": {"Si–Si": 3.7}, "lowest_mixture_of_other_formulas": [{"formula": "Zr2RuSi2", "space_group": "C2/m", "share_of_atoms": 0.463, "formation_energy_eV_per_atom": -0.972, "structure_is_from": "Alexandria"}, {"formula": "Zr3Ru5Si2", "space_group": "P4/mbm", "share_of_atoms": 0.37, "formation_energy_eV_per_atom": -0.8, "structure_is_from": "Alexandria"}, {"formula": "Zr2Ru3Si4", "space_group": "C2/c", "share_of_atoms": 0.167, "formation_energy_eV_per_atom": -0.917, "structure_is_from": "the Materials Project"}], "energy_above_that_mixture_meV_per_atom": -90}, "measured": ["Measured at an unlisted temperature: a = 6.684 Å and c = 3.672 Å (Johnson and Jeitschko, Journal of Solid State Chemistry 4, 123, 1972; COD 1527597). The relaxed volume is 0.6% larger. In the measured cell, the relaxed fractional coordinates put every atom within 0.04 Å of its measured place.", "Measured: band gap 0 eV (Fe2P type, a metal, no gap).", "Measured: volume 15.78 Å³/atom (diffraction)."], "notes_on_the_results": {"notes": ["The crystal lies 10 meV per atom above another structure of this formula, one built by analogy with a form of HfRuSi, in space group Ima2. That structure has a formation energy of −0.999 eV per atom and 15.8 Å³ per atom, and is listed with 18 atoms in its primitive cell. On its own mesh of k-points, that structure's gap is zero in r²SCAN.", "The relaxed crystal is itself among the listed phases, one from the Materials Project, and the Materials Project or the COD lists a sample in its space group.", "No lower state came from starting with parallel or opposed spins."]}, "run_times": {"relaxation_and_ground_state": ["r²SCAN single point, 9 runs: from 5 s (9 atoms, 270 k-points, light settings) to 52 s (9 atoms, 270 k-points, spin-polarised, light settings) on 4 vCPUs (AMD EPYC), summing to 4.0 min.", "r²SCAN single point, 3 runs (18 atoms, 180 k-points, spin-polarised, light settings): 27 s to 3.5 min each on 16 vCPUs (AMD EPYC), summing to 5.0 min.", "r²SCAN relaxation (9 atoms, 360 k-points, 6 steps): 35 s on 4 vCPUs (AMD EPYC).", "r²SCAN single point with band energies (9 atoms, 396 k-points, bands at 148 k-points): 18 s on 4 vCPUs (AMD EPYC).", "Together these used 1.7 vCPU-hours."]}}